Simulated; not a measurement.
{"formula": "CsPbBr3", "space_group": "Pnma", "property": "the gap in a hybrid that is tuned to an exact condition in this crystal", "method": {"name": "an optimally tuned hybrid, starting from the crystal as relaxed in r²SCAN+rVV10", "program": "Our DFT code; Quantum ESPRESSO 7.5 and the patched development version 8.0dev_s227 for the tuning; Wannier90 4.0.3", "run_in": "an optimally tuned hybrid with spin–orbit coupling", "in_general": "It is a PBE-based variant of Wing et al.'s hybrid (arXiv:2012.03278). Exact exchange has a share 1/ε∞ at long range. At short range it is tuned until removing an electron from a valence Wannier function costs its level's depth. Elements beyond Ni bring spin–orbit coupling. On 16 simple solids' measured cells, ours missed measured gaps by 0.13 eV on average, 0.4 at worst, allowing for omitted zero-point motion. Quantum ESPRESSO gives the energies, Wannier90 the function, pydefect the images' term and our DFT code the bands. Our own scripts find the share and the function's level and spread, and take spin–orbit coupling and off-mesh edges from a simpler hybrid.", "caveats": ["With r²SCAN's permittivity in place of a hybrid's, this version's gaps lay 0.1 eV under the published method's on average in 16 solids, and 0.3 eV under at most."]}, "notes": ["The crystal as relaxed in r²SCAN+rVV10 was calculated, with no atom moved, in a hybrid based on PBE whose share of exact exchange changes smoothly with the distance between electrons, from one value to another, and is half-way at 1.3 Å. That distance, set by a range parameter of 0.2 per bohr, is held fixed. Quantum ESPRESSO and Wannier90 tuned the share, and our DFT code gave the bands.", "The share at short range was tuned on a Wannier function of the topmost isolated valence bands (9 per formula unit), the one whose mean level was highest in a first trial. Its centre is at Br, and its spread is 2.15 Å².", "None of the solids behind this hybrid's stated error has an element beyond Ba, so its error here may be larger."], "values": {"band_gap_by_the_optimally_tuned_hybrid_in_eV": 2.37, "excess_of_the_least_direct_gap_over_the_band_gap_by_the_optimally_tuned_hybrid_in_eV": 0, "tuned_share_of_exact_exchange_at_short_range_in_%": 43.7, "spread_of_the_Wannier_function_that_it's_tuned_on_in_Å²": 2.15}, "structure": {"cell": {"a": 8.434, "b": 11.736, "c": 7.909}, "sites": [["Cs", "4c", 0.0727, 0.25, 0.4746], ["Pb", "4a", 0, 0, 0], ["Br", "4c", 0.4958, 0.25, 0.57], ["Br", "8d", 0.196, 0.5362, 0.6891]], "relaxed_in": "r²SCAN+rVV10", "starting_structure": "a measured one from the Crystallography Open Database"}, "notes_on_the_results": {"notes": ["At long range the share is 24.5%, the inverse of the electronic permittivity, which by perturbation theory in r²SCAN is 4.09, the mean of the principal values 3.95, 4.11 and 4.21.", "In exact theory, taking an electron out of the highest filled level costs just that level's depth. A solid's bands are too spread out to show whether a hybrid obeys this, so it is asked of the function. In a cell of 40 atoms, with 0.44 eV added for the hole's periodic images, taking the electron out cost 0.35 eV more than the depth at a share of 30%, and 0.06 eV less than the depth at a share of 46%. A straight line through those gives the tuned share, 43.7%. An error of a tenth in the images' term would move that by 1.7 points.", "Band gap in the tuned hybrid, with spin–orbit coupling: 2.37 eV, direct, at Γ. Without the coupling the band gap is 3.56 eV. The change that the coupling makes was found on a coarser k-mesh."]}, "run_times": {"this_calculation": ["Our DFT code, r²SCAN DFPT permittivity and Born charges with their ground state (20 atoms, 24 k-points, 480-point k-mesh for the field's response in a reduced basis): 5.6 min on 16 vCPUs (AMD EPYC).", "pydefect, image-charge correction: 2 s on 4 vCPUs (AMD EPYC).", "Our DFT code, PBE-based global hybrid single point with band energies, 2 runs (20 atoms): 58 s (8 k-points, bands at 1 k-point) and 4.3 min (18 k-points, bands at 3 k-points) on 32 vCPUs.", "Our DFT code, range-separated hybrid single point, 2 runs (20 atoms): 49 s (8 k-points) and 91 s (18 k-points) on 32 vCPUs (AMD EPYC).", "Our DFT code, r²SCAN+SOC single point with band energies (20 atoms, 8 k-points, with a search for the band edges over many further k-points): 14 min on 16 vCPUs (AMD EPYC).", "Our DFT code, PBE-based global hybrid+SOC single point (20 atoms, 8 k-points): 7.2 min on 32 vCPUs (AMD EPYC)."]}}